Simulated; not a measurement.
{"material": "amorphous Ni₄₅P₂₃Si₁₈Cu₁₄", "nominal_atomic_percent": {"Cu": 14.0, "Ni": 45.0, "P": 23.0, "Si": 18.0}, "how_its_cells_were_made": "The learned potential PET-MAD-S 1.6 cooled 6 melts of about 100 atoms (starting temperature 1300 to 1500 K) at 14 to 16 K/ps, with its pressure corrected to DFT's, to 45% of their starting temperature, and then to 300 K in a few ps. VASP, in r²SCAN at one k-point, without spin, then relaxed each glass's atoms and volume at 0 K. So fast a quench leaves more disorder than a real glass has, and the composition may really crystallise or unmix.", "cell": "Number 4 of 6. One cell's values scatter about the glass's.", "atoms_in_the_cell": {"Cu": 14, "Ni": 46, "P": 24, "Si": 18}, "structure": {"method": "A learned potential's quench, relaxed in r²SCAN by VASP.", "cubic_cell_side_angstrom": 10.757, "positions_angstrom": {"Cu": [[8.8, 2.23, 3.24], [5.01, 10.62, 7.83], [7.18, 3.42, 7.31], [7.47, 9.05, 4.74], [8.15, 7.95, 2.6], [6.94, 0.51, 2.95], [0.12, 3.81, 3.9], [4.65, 1.69, 3.66], [8.59, 9.06, 0.23], [3.88, 4.04, 3.08], [9.19, 3.03, 5.63], [6.41, 2.98, 2.42], [5.16, 6.66, 8.1], [6.1, 0.19, 5.49]], "Ni": [[7.14, 1.22, 8.82], [0.36, 10.5, 4.2], [4.32, 0.83, 10.22], [4.58, 5.63, 5.11], [3.1, 6.51, 3.08], [4.74, 4.11, 7.21], [8.49, 5.33, 6.15], [9.14, 0.55, 1.44], [2.72, 1.5, 8.2], [9.32, 5.93, 3.63], [1.9, 2.86, 2.0], [1.65, 8.89, 5.62], [10.41, 7.21, 1.75], [1.51, 6.51, 0.09], [6.27, 9.81, 10.0], [2.86, 0.12, 4.35], [9.29, 0.1, 7.77], [3.79, 5.57, 0.13], [1.69, 5.52, 7.57], [0.34, 6.28, 5.61], [2.72, 9.97, 1.05], [7.47, 5.08, 10.59], [9.61, 6.7, 10.26], [9.96, 6.66, 7.77], [0.81, 3.29, 8.16], [7.28, 7.63, 6.97], [0.09, 4.75, 1.49], [4.02, 1.81, 6.11], [6.15, 2.74, 10.57], [8.95, 0.45, 5.15], [4.02, 8.23, 4.73], [10.69, 8.12, 3.92], [6.98, 2.37, 4.83], [3.5, 8.48, 7.3], [9.01, 4.62, 8.62], [0.73, 1.07, 0.48], [1.16, 10.2, 7.84], [7.03, 6.53, 4.64], [10.12, 8.87, 8.97], [2.06, 8.66, 9.61], [2.26, 4.87, 4.91], [0.24, 9.64, 1.87], [4.42, 8.5, 2.28], [10.27, 3.08, 10.3], [6.94, 5.58, 2.33], [3.77, 3.23, 9.97]], "P": [[6.41, 8.32, 1.06], [5.58, 4.56, 0.9], [9.12, 10.01, 3.21], [4.52, 8.59, 9.23], [0.28, 8.4, 0.09], [2.28, 5.08, 1.65], [7.66, 1.27, 6.69], [6.33, 5.55, 6.54], [3.47, 5.12, 8.78], [5.13, 3.48, 5.04], [2.17, 0.1, 9.83], [4.89, 10.15, 3.74], [10.36, 2.62, 1.71], [8.13, 3.03, 9.68], [2.64, 6.84, 5.89], [8.89, 5.73, 1.4], [0.33, 1.38, 7.35], [0.21, 1.67, 5.17], [10.25, 9.52, 6.09], [5.3, 6.77, 3.37], [5.57, 8.85, 6.28], [7.95, 9.14, 8.6], [1.72, 2.57, 10.03], [10.4, 4.6, 6.86]], "Si": [[0.33, 5.14, 9.49], [5.75, 6.68, 10.42], [5.08, 10.41, 1.25], [2.95, 10.6, 6.56], [7.85, 6.56, 8.86], [4.25, 2.22, 1.29], [2.08, 8.87, 3.2], [2.28, 2.52, 4.4], [1.14, 7.81, 7.68], [7.78, 4.33, 4.1], [0.87, 6.1, 3.39], [7.15, 0.8, 0.49], [5.07, 2.17, 8.38], [9.44, 0.84, 9.95], [1.67, 0.64, 2.51], [9.14, 7.51, 5.59], [3.43, 7.77, 0.42], [2.58, 3.49, 6.74]]}}, "density": {"method": "The volume that VASP's r²SCAN gave after the learned potential's quench.", "known_error": "Against 31 measured amorphous metals it was 3% high on average, and its root-mean-square error in a change was 9%.", "g_per_cm3": 6.45}, "resistivity": {"method": "Calculated by the Kubo–Greenwood formula, in r²SCAN without spin, by our plane-wave PAW DFT code, at 500 eV on a shifted 3×3×3 mesh. The formula's delta function is broadened to a half-width of 0.1 eV at 1/e of its height. The conductivity is averaged over the axes. The structure is VASP's relaxed one, with no thermal motion, so the temperature enters only by the Fermi function. Spin–orbit coupling, localisation beyond the cell, and a real sample's impurities, voids and surfaces are left out.", "known_error": "It narrowly missed our bar on 93 measured amorphous metals with under 40% of Mn, Fe and Co. It was about 10% low on average, and the root-mean-square error of the logarithm was 26% (32% among films), against 53% for one constant. By a split made afterwards, the 71 that are based on transition metals give 21% against 28%, with 83% of clearly different pairs in the right order, where our bar is 85%. All ten that measure over 300 µΩ cm came out at 0.4 to 0.7 of that. Only one of the 93 held nitrogen, and none was a boride or phosphide of an early transition metal.", "cautions": ["Some of these results are doubtful; see the notes after them."], "at_300_k_microohm_cm": 176.0, "at_other_broadenings_microohm_cm": {"0.05 eV": 212.0, "0.2 eV": 170.0, "0.4 eV": 167.0}, "notes_on_the_results": {"cautions": ["Halving or doubling the broadening changes it by over a fifth, so it isn't converged.", "Among the checked alloys that were calculated at 100 to 200 µΩ cm, one constant did as well as this method (22%), so a small difference from another such alloy may not be real."]}}, "density_of_states": {"method": "Our sums over the same levels, in r²SCAN without spin, by our plane-wave PAW DFT code, each broadened by exp(−x²/s²) with s = 0.15 eV, and counting both spins.", "known_error": "It wasn't checked against measurements. A measured Sommerfeld coefficient is larger than the bare one, by the electrons' coupling to vibrations and spins.", "at_the_fermi_level_per_ev_and_atom": 0.37}, "run_times": ["r²SCAN ground state and Kubo–Greenwood sums in our DFT code (102 atoms): 201 s on 16 vCPUs (AMD EPYC)."]}